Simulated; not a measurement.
{"film": "amorphous InGaZnO₄ of low density (5.24 g/cm³)", "defect": "an oxygen vacancy", "method": "Plane-wave PAW DFT in VASP 6.6.1, with the potentials In_d, Ga_d_GW, Zn, O and H, at 450 eV, in a periodic amorphous cell of about 72 metal atoms, made self-consistent at the one k-point (¼, ¼, ¼). Each run begins with a rough one in PBEsol, which in a charged cell gives a BRMIX warning, as it starts from neutral atoms. Every run is a single point at a structure that r²SCAN relaxed in our DFT code, in a cell that a learned potential had quenched. A defect's structure is a minimum from a search about one site. It needn't be the lowest there, nor its charge the stable one. The cell has one defect for about 100 O, and a uniform background cancels any charge. Its O are matched to the perfect film's by the least movement, which also names any vacant site, and a distance from the defect is from the nearest of that site and its H. r²SCAN and LAK are meta-GGAs, and HSE06 is a screened hybrid. A quadrupole coupling, as NMR sees it, is C_Q = eQV_zz/h, where V_zz is the largest principal value in size of the electric field gradient at the nucleus, with the atoms at rest and no spin. η is that tensor's asymmetry, from 0 to 1, and near 1 the sign of C_Q means little. Q is 2.85783 for ²H, −25.58 for ¹⁷O, 772 for ¹¹⁵In, 107 for ⁷¹Ga and 122 for ⁶⁷Zn, in mb (Pyykkö, Mol. Phys. 116, 1328, 2018), the last good to 8%. The cores are frozen, so their polarisation is left out. The atoms described are any H, any hydroxyl's O, the nearest metal to any H on metal and, where electrons are trapped, the nearby metal or pair of metals whose spheres gain most s electrons in r²SCAN. Beside an H, those must also match the metals that hold the electrons in our DFT code. If that leaves no O or no metal, the most changed one is added, which is that within 4 Å whose 1s level the defect moves most, up or down. In, Ga and Zn count as bonded to O within 2.65, 2.35 and 2.5 Å, and to H within 2.45, 2.2 and 2.25, and H to O within 1.3.", "film's_making": "The film is modelled by 8 cubic, periodic and stoichiometric cells of 168 atoms, with no surface and no hydrogen of their own. A learned potential cooled each from a melt, at 10 K/ps from 1,900 to 700 K, in a swollen box that it then released, which left it less dense, with wider voids. r²SCAN relaxed the cells to zero pressure, though a cube keeps a shear stress of about 1 GPa, and aged them: it put a vacancy (neutral, and +2) or a proton at each O, or a hydride beside each metal atom, relaxed, undid that and relaxed again, and kept any form that was over 0.04 eV lower with no O–O or metal–metal bond. A wider search can still find lower ones. A sputtered or ALD film isn't made so, and its structure may differ.", "known_errors": "Against PySCF's r²SCAN with all electrons in 11 small molecules, the gradients at In, Ga and Zn were on average 10 to 12% too small with the usual potentials, and 2 to 4% with semicore ones, which free the next s and p shells. With either they were about 4% too small at O, and 3% too large at H. In four cells of amorphous InGaZnO₄, semicore potentials raised In's by 10%, Ga's by 9% and Zn's by 4%. No value here is corrected for that. In five defects' cells with the usual potentials, a cutoff of 600 eV or four k-points moved an element's in r²SCAN by under 1% on average. No larger cell was tried, and no second code has repeated a film.", "lab_check": "Against seven measured couplings of Zn, Ga and O in crystalline oxides and hydroxides, r²SCAN's median miss was 20%, which misses our bar of 15%, LAK's 20% and HSE06's 18%. r²SCAN's were 20 to 26% too small at three Ga, 43% at the one Zn, and up to 17% too large at three O. With semicore potentials, which we tried afterwards, its median miss was 18%. We found none at In or H, or in a film.", "series": "Quadrupole couplings: oxygen vacancies in amorphous InGaZnO₄ of low density (5.24 g/cm³)", "cell": {"name": "cell 2, site 117", "atoms_with_no_defect": "In24 Ga24 Zn24 O96", "side_Å": 13.11, "film's_density_g/cm³": 5.24}, "charge": "0", "metals_about_the_vacant_site_in_the_perfect_film": "In2Zn2", "atoms_within_4_Å_of_the_defect_or_described_below,_by_their_numbers_in_this_cell,_xyz_in_Å": "the vacant site: 0.00 0.00 0.00; In 7: 0.16 1.39 0.99; Zn 65: 1.77 -0.25 -0.50; In 4: -0.26 -1.59 1.29; Zn 54: -0.93 -0.76 -1.78; O 104: -1.31 -2.12 -0.48; O 156: 1.91 -1.72 0.76; O 74: 1.20 -0.02 -2.40; O 128: -1.26 1.00 -2.52; O 106: -1.07 2.96 0.29; O 72: -1.90 1.23 2.24; O 116: 1.98 2.48 0.60; Ga 27: 0.46 1.68 -2.89; O 147: 0.50 -1.11 3.16; O 143: 0.81 1.96 2.91; O 85: -2.09 -1.84 2.40; O 134: 3.74 0.13 -0.67; Ga 47: 2.32 -1.26 2.87; O 135: 0.06 -3.74 1.27; Ga 40: -2.63 2.67 1.30", "nuclei": [{"nucleus": "¹⁷O of atom 74", "is": "the most changed O within 4 Å", "neighbours_(and_how_many_O_each_metal_has)": "Ga at 1.92 Å (4 O), Ga at 1.94 Å (4 O), Zn at 2.00 Å (3 O), Zn at 2.34 Å (4 O)", "from_the_defect_Å": 2.68, "in_the_perfect_film": "Ga at 1.87 Å (4 O), Ga at 1.89 Å (4 O), Zn at 1.96 Å (4 O)", "moved_from_there_Å": 0.26, "in_the_perfect_film_in_r²SCAN": {"C_Q_MHz": 4.56, "η": 0.57}, "C_Q_MHz": {"r²SCAN": 3.38, "LAK": 3.21, "HSE06": 3.46}, "η": {"r²SCAN": 0.4, "LAK": 0.41, "HSE06": 0.4}}, {"nucleus": "¹¹⁵In of atom 7", "is": "a metal with a share of the trapped electrons", "neighbours": "O at 2.11, 2.12, 2.15 and 2.42 Å; nearest metal Zn at 2.73 Å", "from_the_defect_Å": 1.71, "in_the_perfect_film": "O at 2.05, 2.06, 2.06, 2.09 and 2.29 Å; nearest metal Zn at 2.96 Å", "moved_from_there_Å": 0.36, "s_electrons_gained_in_r²SCAN": 0.12, "in_the_perfect_film_in_r²SCAN": {"C_Q_MHz": -189, "η": 0.38}, "C_Q_MHz": {"r²SCAN": -269, "LAK": -283, "HSE06": -293}, "η": {"r²SCAN": 0.5, "LAK": 0.48, "HSE06": 0.49}}], "other_atoms_within_4_Å": {"columns": "the atom (and its neighbours), its distance from the defect in Å, C_Q in MHz in the perfect film in r²SCAN, the same here in r²SCAN, LAK and HSE06, and η here in r²SCAN", "rows": ["Zn 65 (3 O, was 4 O) 1.85 38.3 25.4 25.9 25.7 0.64", "In 4 (5 O, was 6 O) 2.07 -158 -201 -196 -211 0.72", "Zn 54 (4 O) 2.14 53.7 34.6 35.0 35.6 0.68", "O 104 (In3Zn) 2.54 1.80 2.31 2.18 2.37 0.79", "O 156 (In2GaZn) 2.68 2.53 2.22 2.13 2.22 0.89", "O 128 (Ga2Zn) 2.99 4.02 3.96 3.74 4.10 0.73", "O 106 (InGa2) 3.16 4.87 4.90 4.47 5.16 0.40", "O 72 (In2GaZn) 3.18 -2.80 -2.81 -2.71 -2.94 0.30", "O 116 (InGaZn) 3.23 4.40 4.60 4.23 4.74 0.63", "Ga 27 (4 O) 3.37 25.4 23.5 23.8 24.2 0.13", "O 147 (InGaZn) 3.39 -2.91 -3.19 -3.05 3.33 0.95", "O 143 (In2Zn) 3.60 4.99 4.82 4.32 5.10 0.47", "O 85 (In2Zn2) 3.67 2.16 2.48 2.27 2.67 0.91", "O 134 (Ga2Zn2) 3.80 -3.02 -2.89 -2.74 -3.04 0.45", "Ga 47 (5 O) 3.89 -17.3 -16.3 -16.4 -17.0 0.68", "O 135 (In4) 3.95 -2.27 -2.25 -2.12 -2.38 0.55", "Ga 40 (4 O) 3.97 18.2 15.8 15.9 16.4 0.83"]}, "run_times": ["r²SCAN ground state, with core levels and field gradients, in VASP, 2 runs (167 to 168 atoms): 604 to 1,088 s each on 16 vCPUs (AMD EPYC).", "LAK ground state, with core levels and field gradients, in VASP (167 atoms): 645 s on 16 vCPUs (Intel Xeon).", "HSE06 ground state, with core levels and field gradients, in VASP (167 atoms): 2,894 s on 16 vCPUs (AMD EPYC)."]}